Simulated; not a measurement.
{"formula": "RbGaZrBr6", "space_group": "P-31c", "property": "Bader charges", "method": {"name": "r²SCAN+rVV10, with Bader's analysis of the density", "program": "our DFT code", "known_error": "In our tests on over 100 crystals, our DFT code's and VASP's mean charges of an element differed by 0.01 e in the median, and by about 0.3 e at most, in perchlorates, where our DFT code's match a calculation with all the electrons."}, "notes": ["A Bader charge is not an oxidation state: in a salt it's usually smaller, and in an alloy it also counts how the atoms share the space.", "Our own script averages the atoms' charges, and gives any maximum of the density on a bond between two like atoms of a non-metal or metalloid to those atoms.", "The remaining notes are on the crystal's structure and ground state.", "The gap of a halide in r²SCAN+rVV10 is typically 25 to 35% too narrow, by our tests."], "structure": {"cell": {"a": 7.534, "c": 13.378}, "sites": [["Rb", "2b", 0, 0, 0], ["Ga", "2c", "1/3", "2/3", 0.25], ["Zr", "2d", "2/3", "1/3", 0.25], ["Br", "12i", 0.039, 0.3915, 0.6359]], "relaxed_in": "r²SCAN+rVV10", "starting_structure": "a calculated one from the Alexandria database"}, "values": {"mean_charges_e": {"Rb": 0.86, "Ga": 0.72, "Zr": 2.26, "Br": -0.64}, "mean_basin_volumes_Å3": {"Rb": 29.3, "Ga": 23.1, "Zr": 12.8, "Br": 41.8}}, "ground_state": {"method": "r²SCAN+rVV10", "program": "our DFT code", "energy_above_hull_meV_per_atom": 70, "magnetic_order": "none"}, "notes_on_the_results": {"notes": ["The basins leave out 4% of the cell, where the density is under 0.001 electrons per bohr³."]}, "run_times": {"this_property": ["Our DFT code, r²SCAN+rVV10 single point with Bader charges (18 atoms, 75 k-points): 15 s on 16 vCPUs (Intel Xeon)."]}}